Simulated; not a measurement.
{"formula": "Ni3Zn", "space_group": "Pm-3m", "property": "magnetic ground state among collinear orders", "method": {"name": "r²SCAN", "program": "dft", "known_error": "On metals of V to Ni other than oxides and halides in our tests, it told rightly whether a magnet has a net moment or is an antiferromagnet in 82 of 96, made strong magnets' net moments 14% too large on average, and gave moments to 13 of 22 that have no magnetic order. Its competing phases and elements may have used any of our builds. Put on one zero, their energies agreed within 0.13 meV per atom in nine of ten, but about one magnetic run in fifty ended in another state."}, "notes": ["The moments are spins alone, and a site's is that within a sphere whose radius is about 0.4 of its atom's shortest bond.", "Moments that are too large can reverse the polarisation's sign, as they do in iron.", "In our tests r²SCAN made most magnetic metals' net moments too large, a few by over half. A weak moment can be several times too large, and even a large one may not be real."], "caution": "Some of these results are doubtful; see the notes after them.", "structure": {"cell": {"a": 3.532}, "sites": [["Ni", "3c", 0, 0.5, 0.5], ["Zn", "1a", 0, 0, 0]], "relaxed_in": "r²SCAN", "starting_structure": "a calculated one from the Open Quantum Materials Database"}, "values": {"magnetic_order": "ferromagnetic", "kind_of_order_is_decided_in_this_method": true, "net_moment_μB_per_formula_unit": 1.46, "magnetisation_T": 0.39, "site_moments_μB": {"Ni": 0.54}, "spin_polarisation_at_fermi_level_percent": -57, "list_of_orders": [{"order": "parallel spins", "energy_meV_per_magnetic_atom": 0}, {"order": "spins opposed in 1/4 of the Ni–Ni pairs at 2.50 Å and half at 3.53 Å (0.4 μB on Ni)", "energy_meV_per_magnetic_atom": 39}, {"order": "spins opposed in 1/3 of the Ni–Ni pairs at 2.50 Å and 1/3 at 3.53 Å (0.2 μB on Ni)", "energy_meV_per_magnetic_atom": 51}, {"order": "spins opposed in 1/3 of the Ni–Ni pairs at 3.53 Å (0.3 μB on only 1/3 of the Ni)", "energy_meV_per_magnetic_atom": 52}]}, "ground_state": {"method": "r²SCAN", "program": "dft", "energy_above_hull_meV_per_atom": 22}, "notes_on_the_results": {"notes": ["By their coarse meshes of k-points, the list's energies can be several meV off.", "The polarisation is averaged over about 0.1 eV, and is negative since it favours the minority spin.", "This is the lowest state found from eight collinear starts. The list's distances and energies, per Ni, are from rougher runs with fewer k-points, on the structure relaxed from parallel spins. With the two compared states relaxed and with the full k-points, the best other state of short period (spins opposed in 1/3 of the pairs at 2.50 Å and 1/3 at 3.53 Å) lies 49 meV per Ni higher. An order that turns over less often, as with two layers up and two down, or unevenly, as with one spin in four, lies closer to parallel spins, at +39 meV per Ni in the rougher runs, but isn't counted as the best other state. The list leaves out the state without moments, which lies at +52."]}}